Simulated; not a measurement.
{"formula": "TbSb", "space_group": "Fm-3m", "property": "Seebeck coefficient against doping and temperature", "of": {"carriers": "holes"}, "method": {"name": "Boltzmann equation at a constant relaxation time, on HSE06's bands without spin–orbit coupling, as our own script fitted them to its levels and r²SCAN's", "program": "Our DFT code and BoltzTraP2 26.3.1", "known_error": "In our tests on five undoped semimetals at 300 K, it had the wrong sign in two, and missed the measured coefficients by 8 to 79 μV/K, while it gave another, Fe₂VAl, a false gap of about 1 eV. In later tests with our DFT code on ScAs and WSi₂, whose bands overlap by over 1 eV, it had the right signs, and missed their small coefficients by up to 7 μV/K. Our only test on a doped crystal whose bands overlap by over 0.1 eV in r²SCAN was Cu₃SbSe₄, which is really a semiconductor, and there it missed measured coefficients by up to 370 μV/K. Those tests were with spin–orbit coupling."}, "notes": ["Each mass is that of one parabolic band with as many holes and the same conductivity or Seebeck coefficient. Those are of the holes alone, and count the undoped crystal's own among them.", "While one sign of carrier conducts, the coefficient depends on how the relaxation time changes with energy, and not on its length. The second set of values has scattering in proportion to the density of states, which in doped crystals missed measurements by more, nearly always falling short, and sometimes had the wrong sign. Among undoped semimetals it had the measured sign in CoSi, NbP, NbAs, TaAs and ScAs, but on r²SCAN's bands not in Fe₂VAl.", "Doping only moves the Fermi level in the static crystal's bands, which is crude at 10²¹ per cm³. Phonon drag and polarons are left out, and whether the crystal can be so doped or so heated isn't calculated.", "The remaining notes are on the crystal's structure and ground state.", "Tb is calculated as trivalent, with its 4f electrons held in the core, so their moment and levels are left out. Its PAW file is pslibrary's, regenerated with an added f projector that was set by agreement with VASP.", "The ground state's values with spin–orbit coupling are our DFT code's without it, plus the changes that VASP finds in r²SCAN, since our DFT code can't add it with our PAW files that hold 4f electrons in the core."], "caution": "Some of these results are doubtful; see the notes after them.", "structure": {"cell": {"a": 6.185}, "sites": [["Tb", "4a", 0, 0, 0], ["Sb", "4b", 0.5, 0.5, 0.5]], "relaxed_in": "r²SCAN+rVV10", "starting_structure": "a measured one from the Crystallography Open Database"}, "values": {"net_doping_per_cm3": [1e+18, 1e+19, 1e+20, 1e+21], "seebeck_coefficient_microvolt_per_K": {"300 K": [-4, -4, -4, 4], "600 K": [-8, -8, -7, 8], "900 K": [-12, -11, -10, 12]}, "seebeck_coefficient_with_scattering_by_density_of_states_microvolt_per_K": {"300 K": [-1, -1, -1, 0], "600 K": [-3, -3, -2, 0], "900 K": [-4, -4, -4, -2]}, "conductivity_over_relaxation_time_1e18_per_ohm_m_s": {"300 K": [120, 120, 120, 120], "600 K": [120, 120, 120, 120], "900 K": [120, 120, 120, 120]}, "undoped_seebeck_coefficient_microvolt_per_K": {"300 K": -4, "600 K": -8, "900 K": -12}, "undoped_seebeck_coefficient_with_scattering_by_density_of_states_microvolt_per_K": {"300 K": -1, "600 K": -3, "900 K": -4}, "undoped_conductivity_over_relaxation_time_1e18_per_ohm_m_s": {"300 K": 120, "600 K": 120, "900 K": 120}, "undoped_carriers_of_each_sign_per_cm3": {"300 K": 4.2e+20, "600 K": 4.3e+20, "900 K": 4.6e+20}, "fermi_level_below_the_valence_band_top_eV": {"300 K": [0.64, 0.64, 0.67, 0.94], "600 K": [0.64, 0.64, 0.67, 0.94], "900 K": [0.64, 0.65, 0.67, 0.93]}, "conductivity_mass_in_electron_masses": {"300 K": [0.21, 0.21, 0.22, 0.28], "600 K": [0.22, 0.22, 0.22, 0.29], "900 K": [0.22, 0.22, 0.23, 0.29]}, "seebeck_mass_in_electron_masses": {"300 K": [0.34, 0.34, 0.34, 0.44], "600 K": [0.34, 0.34, 0.35, 0.44], "900 K": [0.35, 0.35, 0.36, 0.44]}, "highest_power_factor_over_relaxation_time_1e10_W_per_m_K2_s": {"300 K": 0.18, "600 K": 0.8, "900 K": 1.8}, "doping_at_that_power_factor_per_cm3": {"300 K": 1e+21, "600 K": 1e+21, "900 K": 1e+21}, "seebeck_coefficient_at_that_power_factor_microvolt_per_K": {"300 K": 4, "600 K": 8, "900 K": 12}, "overlap_of_these_bands_eV": 1.06}, "ground_state": {"method": "r²SCAN+rVV10", "program": "our DFT code", "energy_above_hull_meV_per_atom": 0, "magnetic_order_without_4f_moments": "none"}, "notes_on_the_results": {"notes": ["The bands are r²SCAN's, corrected by a fit to HSE06's own levels at 58 k-points. Near the edges the fit misses a point that is left out of it by about 1 meV, on average.", "The bands have an overlap of 1.06 eV, against an overlap of 1.06 eV in r²SCAN. A narrow gap or an overlap can change much with the method, and these results with it. The 4f electrons of Tb are held in the core. That leaves out their moments, which would scatter the carriers, and their levels, which may lie in the gap and trap them.", "Within 0.3 eV of their top, the valence bands have maxima at Γ (one valley, shared by 3 bands).", "These bands leave out spin–orbit coupling, which our DFT code can't give with the PAW files that we made to hold 4f in the core. It would change the coefficient wherever it splits or moves a band's edge, and may well split the holes', which several bands share. In VASP's r²SCAN, the bands have an overlap of 1.31 eV with it, and an overlap of 1.03 eV without.", "BoltzTraP2 interpolated the bands from 588 k-points that symmetry leaves distinct, and misses further points in and around the overlap by about 2 meV.", "If the real crystal has a gap, even HSE06 may leave it too narrow or closed, since the structure was relaxed without one, which can move the bonds that set it.", "The undoped crystal's own electrons and holes change the coefficient by 10 μV/K or more up to 10²⁰ per cm³ at 300 K, up to 10²¹ at 600 K and up to 10²¹ at 900 K, and the second set's often at heavier doping and lower temperature too. Those values, of which some even have their sign reversed, hang on the overlap, and on giving electrons and holes the same relaxation time.", "The undoped values hang on the overlap, and the coefficient above all on the assumption that electrons and holes have the same relaxation time.", "The highest power factor is sought among the dopings of 10¹⁷ to 10²¹ per cm³ that give the coefficient the carriers' own sign, and leave the Fermi level within 0.5 eV of the overlap. At 300, 600 and 900 K it is still rising at one of those limits. At 300, 600 and 900 K its coefficient is under 100 μV/K in size, so the carriers' own conduction of heat would leave a poor thermoelectric."]}, "run_times": {"this_property": ["Our DFT code, r²SCAN single point, 2 runs (2 atoms): 4 s (6×6×6 k-mesh) and 9 s (15×15×15 k-mesh) on 4 vCPUs (Intel Xeon).", "Our DFT code, r²SCAN single point with band energies, 7 runs (2 atoms): from 6 s (1,024 k-points, bands at 8 k-points) to 15 s (1,024 k-points, bands at 245 k-points) on 4 vCPUs (Intel Xeon), summing to 62 s.", "Gaussian-process model of a hybrid's correction to the bands, 3 runs: 1 to 2 s each on 4 vCPUs (AMD EPYC), summing to 4 s.", "Our DFT code, HSE06 single point with band energies, 2 runs (2 atoms, 5×5×5 k-mesh, light settings): 35 s (bands at 20 k-points) and 50 s (bands at 28 k-points) on 16 vCPUs (AMD EPYC).", "BoltzTraP2, band interpolation and Boltzmann transport (2 atoms, 6 bands, 588 irreducible k-points): 29 s on 4 vCPUs (AMD EPYC).", "BoltzTraP2, band interpolation and search for valleys (2 atoms, 6 bands, 588 irreducible k-points): 31 s on 4 vCPUs (AMD EPYC).", "Together these used 32 vCPU-minutes."]}}